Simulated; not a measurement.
{"formula": "Y3Cu5", "space_group": "Cmcm", "property": "orbital make-up of the electronic states", "method": {"name": "r²SCAN, with Löwdin's projections of the states", "program": "our DFT code", "known_error": "In our tests on 61 crystals, our DFT code and VASP agreed within 0.05 eV on a centre and 1 point on a share nine times in ten, but another choice of orbitals often changes a share by 10 to 60% of itself, and typically moves a centre by 0.1 eV, or by 0.3 for an early metal's d and 0.7 for a metal's p."}, "notes": ["Our DFT code projects the states on free atoms' orbitals, made orthogonal by Löwdin's method, and our own script averages over energy, so counts and shares are approximate.", "A shell's centre is the mean energy of the middle 80% of its filled states, over all its element's atoms, and its marks are the means around their 10% and 90% points. Its count includes its share of the bonds, so a formally empty shell has one too.", "Energies are from the Fermi level, and states are counted down to −12 eV, or −17 for Y 4d. A shell may have gaps between its marks, so its centre is a mean and needn't be a level. Weight in a distant band can pull a mark far out, and the centre too.", "Densities of states are of both spins, and are converged to about 5%, except beside narrow peaks and in dips. Those at the Fermi level are averaged over about 0.1 eV, so beside a steep edge they take in its tail.", "The rest of the states lies in shells that aren't named, such as most elements' outer s, or in no orbital, as between the atoms. Most metals' empty p shells aren't projected on, so their neighbours' counts and shares take in part of that weight.", "The d shell of Y is wide enough to take in part of the neighbours' states, so its weight in the filled states and at the Fermi level can be too high."], "values": {"filled_shells": {"Y 4d": {"electrons_per_atom": 2.2, "centre_eV": -2.18, "lower_mark_eV": -4.6, "upper_mark_eV": -0.2}, "Cu 3d": {"electrons_per_atom": 9.7, "centre_eV": -3.29, "lower_mark_eV": -4.1, "upper_mark_eV": -2.4}}, "states_at_the_fermi_level_per_eV_per_atom": 0.62, "mean_states_per_eV_per_atom_in_ranges_from_the_fermi_level": {"−1.5 to 0 eV": 0.47, "−0.3 to 0 eV": 0.6, "0 to 0.3 eV": 0.69, "0 to 1.5 eV": 0.84}, "shares_at_the_fermi_level_percent": {"Y 4d": 61, "Cu 3d": 7, "the rest": 32}, "states_at_the_fermi_level_per_eV_per_atom_of_its_element": {"Y 4d": 1.01, "Cu 3d": 0.073}}, "structure": {"cell": {"a": 4.118, "b": 9.96, "c": 14.628}, "sites": [["Y", "4c", 0, 0.1261, 0.25], ["Y", "8f", 0, 0.4069, 0.1009], ["Cu", "4c", 0, 0.8337, 0.25], ["Cu", "8f", 0, 0.1133, 0.0404], ["Cu", "8f", 0, 0.2959, 0.6031]], "relaxed_in": "r²SCAN", "starting_structure": "a calculated one from the Open Quantum Materials Database"}, "ground_state": {"method": "r²SCAN", "program": "our DFT code", "energy_above_hull_meV_per_atom": 6, "magnetic_order": "none"}, "notes_on_the_results": {"notes": ["Within 1.5 eV of the Fermi level the density of states, per eV and atom and averaged over about 0.1 eV, is highest (1.04) at +1.00 eV. Within 1.5 eV of the Fermi level it is lowest (0.34) at −0.75 eV."]}, "run_times": {"this_property": ["Our DFT code, r²SCAN single point with density of states (16 atoms, 243 k-points, 1,445-point k-mesh for the density of states): 2.1 min on 16 vCPUs (Intel Xeon)."]}}